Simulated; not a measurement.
{"formula": "Ca2Ge", "space_group": "Fm-3m", "property": "point defect", "of": {"defect": "interstitial Ca"}, "method": {"name": "HSE06 supercell at one k-point, with the atoms held where r²SCAN left them after a search in PBEsol, and corrected for its size", "program": "VASP 6.6.1, with our DFT code for the band gap and the permittivities, and pydefect 0.10.1 for the correction"}, "notes": ["Charges from +2 to 0 were calculated, in a supercell of 48 atoms whose images lie 12.4 Å apart. There, at one mean-value k-point, away from Γ, VASP relaxed four defect structures with PBEsol, and then, with r²SCAN, the best at each charge that the defect held. A relaxation stops, often at its first step in the second functional, once it is predicted to gain under 4 meV more in the first or 8 meV in the second, and that gain is counted. One that runs out of steps may have up to 50 meV left. The size correction (after Kumagai and Oba) uses a static permittivity of 15.9.", "Only the nearest neighbours are listed, so longer bonds may be left out.", "A shallow level's depth isn't the hybrid's own, since the model takes its mass and permittivity from the study in r²SCAN."], "caution": "Some of these results are doubtful; see the notes after them.", "structure": {"cell": {"a": 7.172}, "sites": [["Ca", "8c", 0.25, 0.25, 0.25], ["Ge", "4a", 0, 0, 0]], "relaxed_in": "r²SCAN", "starting_structure": "a calculated one from the Materials Project"}, "values": {"host_band_gap_eV": 1.03, "stable_charges": [2, 1, 0], "further_charges_may_be_stable": true, "transition_levels": [{"charges": "+2/+1", "above_valence_band_eV": 0.93, "below_conduction_band_eV": 0.1, "kind": "shallow donor"}, {"charges": "+1/0", "above_valence_band_eV": 1.01, "below_conduction_band_eV": 0.02, "kind": "shallow donor"}]}, "ground_state": {"method": "r²SCAN", "program": "our DFT code", "energy_above_hull_meV_per_atom": 0, "magnetic_order": "none"}, "notes_on_the_results": {"notes": ["VASP then ran HSE06 on two of the defect's structures and on the perfect cell, with the atoms held. Those are the states that were stable in r²SCAN or might become so, and the hybrid hasn't tested any other charge. The valence-band top is the perfect cell's highest level, moved by r²SCAN's step from its k-point to the true top, and the gap of 1.0 eV is HSE06's by our DFT code.", "As the Fermi level rises through the gap, the defect's charge goes from +2 to +1, then 0. (+2/+1) is shallow: no deeper state of its electron was found, and a hydrogen-like model with a calculated band mass of 0.45 free-electron masses binds it by roughly 0.098 eV. (+1/0) is shallow: no deeper state of its electron was found, and a hydrogen-like model with a calculated band mass of 0.45 free-electron masses binds it by roughly 0.024 eV. No negative state was found to be stable in the gap.", "Counting from the valence-band top, the study from r²SCAN's energies, in the same gap, has (+2/+1) shallow, about 0.098 eV from the conduction-band bottom by a hydrogen-like model; (+1/0) shallow, about 0.024 eV from the conduction-band bottom by a hydrogen-like model.", "At a charge of +2, it has 8 Ca at 3.28 Å and 6 Ge at 3.44 Å.", "In HSE06 some of the charge is in a band at a charge of +1, so that state is left out.", "No run was made at a negative charge, since the search stops where PBEsol shows no level of the defect's own for more electrons, so such a state isn't ruled out.", "These further numbers aren't settled. A state at a charge of +1 isn't counted, since some of the charge is in a band. If it is counted, then by HSE06's own states, at +2 and +1, (+2/+1) lies 0.13 eV below the conduction-band bottom. The energy of so spread an electron depends on the cell. At its one k-point, the perfect crystal's lowest empty level lies 0.32 eV above the conduction-band bottom, and the electron gains up to 0.09 eV by exchange with itself.", "The remaining notes are on the crystal's structure and ground state.", "At its size, the gap in r²SCAN is typically 20 to 40% too narrow, by our tests, and can be under half the real one."], "on_the_method": {"known_error": "This sort of defect wasn't checked systematically, but donors' levels deeper than 0.1 eV were 0.3 eV from measured ones on average, and anion vacancies' 0.5 eV."}}, "run_times": {"this_property": ["Our DFT code, r²SCAN single point (3 atoms, 5×5×5 k-mesh): 4 s on 4 vCPUs (Intel Xeon).", "Our DFT code, HSE06 single point with band energies (3 atoms, 6×6×6 k-mesh, bands at 2 k-points): 12 s on 16 vCPUs (Intel Xeon).", "Our DFT code, r²SCAN single point with band energies (3 atoms, 6×6×6 k-mesh, bands at 4 k-points): 5 s on 4 vCPUs (Intel Xeon).", "Our DFT code, r²SCAN DFPT Γ-point phonons, permittivity and Born charges with their ground state (3 atoms, 6×6×6 k-mesh, further k-points of its own for the field's response): 25 s on 4 vCPUs (Intel Xeon).", "pydefect, finite-size charge corrections, 6 runs: 2 to 4 s each on 4 vCPUs, summing to 15 s.", "Its runs, timed or not, include those on the perfect crystal, and the semilocal search for the defect's structures."]}}